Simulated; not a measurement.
{"formula": "Cu3V2O8", "space_group": "P2_1/c", "property": "effective masses", "method": {"name": "r²SCAN without spin–orbit coupling or phonons, as the bare bands' conductivity masses, averaged over each edge's carriers at 300 K", "program": "The DFT code and BoltzTraP2 26.3.1", "known_error": "We have no test on magnets or on bands as narrow as its electrons', whose masses depend strongly on the functional, and whose real carriers often hop as small polarons."}, "notes": ["A carrier's mass is the harmonic mean over directions.", "The distance to the next band is the least at one k-point, among the states within 0.1 eV of the edge.", "The moments are held in their order, which a real crystal may have lost at 300 K. Another order, even of nearly the same energy, can halve or double a heavy mass.", "Coordinates of k are in the reciprocal axes of the conventional cell.", "The remaining notes are on the crystal's structure and ground state.", "r²SCAN can choose the wrong magnetic order, or give one to a crystal that really has none."], "caution": "Some of these results are doubtful; see the notes after them.", "structure": {"cell": {"a": 6.225, "b": 7.925, "c": 6.446, "beta": 110.2}, "sites": [["Cu", "2a", 0, 0, 0], ["Cu", "4e", 0.263, 0.2434, 0.3946], ["V", "4e", 0.2543, 0.6168, 0.1466], ["O", "4e", 0.0242, 0.7374, 0.5475], ["O", "4e", 0.2313, 0.0104, 0.8595], ["O", "4e", 0.2481, 0.0046, 0.4323], ["O", "4e", 0.4939, 0.224, 0.2636]], "relaxed_in": "r²SCAN", "starting_structure": "a measured one from the Crystallography Open Database"}, "values": {"electron_mass_mₑ": 14, "electron_masses_by_direction_mₑ": {"at 11° from c": 9.9, "along b": 11, "at 11° from the normal to the bc plane": 44}, "electron_density_of_states_mass_mₑ": 14, "effective_density_of_conduction_states_at_300_K_per_cm3": 1.3e+21, "conduction_bottom_at": "near k = (0.23, 0.48, −0.48)", "distance_to_the_next_conduction_band_of_its_spin_eV": 0.04, "hole_mass_mₑ": 2.6, "hole_masses_by_direction_mₑ": {"along b": 1.8, "at 30° from a": 2.0, "at 30° from the normal to the ab plane": 10}, "hole_density_of_states_mass_mₑ": 4.0, "effective_density_of_valence_states_at_300_K_per_cm3": 2e+20, "valence_top_at": "zone-boundary point k = (0, 0.5, 0.5)", "distance_to_the_next_valence_band_of_its_spin_eV": 0.12}, "ground_state": {"method": "r²SCAN", "program": "dft", "energy_above_hull_meV_per_atom": 1, "magnetic_order": "antiferromagnetic"}, "notes_on_the_results": {"notes": ["The conduction band comes within 0.02 eV of its bottom at the zone-boundary point k = (0, 0.5, 0.5) too.", "The gap of these bands, 1.16 eV, is well under HSE06's, 3.27, but HSE06 can overstate the gaps of such compounds, so either may be the nearer.", "The remaining notes are on the crystal's structure and ground state.", "Without a U, the gap in r²SCAN of a compound with moments on an open d shell can be several times too narrow."]}, "run_times": {"this_property": ["r²SCAN single point with band energies, 6 runs (26 atoms, 144 k-points, spin-polarised): from 98 s (bands at 91 k-points) to 4.8 min (bands at 265 k-points) on 16 vCPUs, summing to 16 min.", "BoltzTraP2, band interpolation and Boltzmann transport (26 atoms, 14 bands, 614 irreducible k-points): 10 s on 4 vCPUs (Intel Xeon).", "Together these used 4.2 vCPU-hours."]}}